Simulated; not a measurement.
{"formula": "K3GaF6", "space_group": "P2_1/c", "property": "effective masses", "method": {"name": "r²SCAN without spin–orbit coupling or phonons, as the bare bands' conductivity masses, averaged over each edge's carriers at 300 K", "program": "The DFT code and BoltzTraP2 26.3.1", "known_error": "We have no test on bands as narrow as its holes', whose masses depend strongly on the functional, and whose real carriers often hop as small polarons, while in our tests the electrons' masses of 12 semiconductors were 8% off HSE06's."}, "notes": ["A carrier's mass is the harmonic mean over directions.", "The distance to the next band is the least at one k-point, among the states within 0.1 eV of the edge.", "A density-of-states mass gives the effective density of states at 300 K, and can lie under the conductivity mass where a band isn't parabolic.", "Values are capped at 50 mₑ. A heavier mass is only rough, and the interpolation's noise can make it far too light.", "Coordinates of k are in the reciprocal axes of the conventional cell.", "The remaining notes are on the crystal's structure and ground state.", "The gap of a halide in r²SCAN is typically 25 to 35% too narrow, by our tests."], "structure": {"cell": {"a": 6.03, "b": 6.216, "c": 10.513, "beta": 125.17}, "sites": [["K", "2a", 0, 0, 0], ["K", "4e", 0.2363, 0.0477, 0.7494], ["Ga", "2d", 0.5, 0, 0.5], ["F", "4e", 0.2064, 0.1715, 0.4613], ["F", "4e", 0.282, 0.7484, 0.4468], ["F", "4e", 0.375, 0.0344, 0.2892]], "relaxed_in": "r²SCAN", "starting_structure": "a calculated one from the Open Quantum Materials Database"}, "values": {"electron_mass_mₑ": 0.56, "electron_masses_by_direction_mₑ": {"at 25° from the normal to the ab plane": 0.57, "across that direction": 0.56}, "electron_density_of_states_mass_mₑ": 0.56, "effective_density_of_conduction_states_at_300_K_per_cm3": 1.1e+19, "conduction_bottom_at": "Γ", "distance_to_the_next_conduction_band_eV": 1.68, "hole_mass_mₑ": 42, "hole_masses_by_direction_mₑ": {"along b": 30, "at 15° from c": 48, "at 15° from the normal to the bc plane": "over 50"}, "hole_density_of_states_mass_mₑ": 28, "effective_density_of_valence_states_at_300_K_per_cm3": 3.8e+21, "valence_top_at": "zone-boundary point k = (0, 0.5, 0.5)", "distance_to_the_next_valence_band_eV": 0.0}, "ground_state": {"method": "r²SCAN", "program": "dft", "energy_above_hull_meV_per_atom": 0, "magnetic_order": "none"}, "notes_on_the_results": {"notes": ["Holes, whose edge lies at the zone-boundary point k = (0, 0.5, 0.5): 29.6 mₑ along b, 48.2 at 15° from c and 60 at 15° from the normal to the bc plane, with a harmonic mean of 42.2. Their density-of-states mass, with all bands and valleys, is 28.5 mₑ. Two bands meet at the edge, to within 5 meV."]}, "run_times": {"this_property": ["r²SCAN single point with band energies, 5 runs (20 atoms, 36 k-points): from 7 s (bands at 55 k-points) to 26 s (bands at 120 k-points) on 16 vCPUs, summing to 90 s.", "BoltzTraP2, band interpolation and Boltzmann transport (20 atoms, 16 bands, 271 irreducible k-points): 7 s on 4 vCPUs (Intel Xeon).", "Together these used 24 vCPU-minutes."]}}